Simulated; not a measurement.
{"formula": "Ba3Cr2PuO9", "space_group": "P-3m1", "property": "magnetic ordering temperature, exchange couplings and magnons", "method": {"name": "r²SCAN linear response, with a classical Monte Carlo", "program": "The DFT code and UppASD 6.0.2", "known_error": "On insulators it came within a fifth of the measured ordering temperature for 10 of 16 in our first test, but within a quarter for only 3 of 11 in a second, where it gave 0.5 to 5 times the measured one."}, "notes": ["The spins are turned slightly, with all the electrons free to relax, and the energy is mapped on E = −Σ J e·e over pairs of unit vectors, so a positive J favours parallel spins.", "The response is on a k-mesh of 72 points, with 312 empty bands and a smearing of 0.05 eV.", "The response leaves out the U with which the crystal was relaxed.", "The Curie–Weiss temperature is much rougher than an ordering temperature, and can have the wrong sign where couplings compete.", "For Cr, Mn, Fe and Ni, r²SCAN's couplings are about 1.1 to 1.7 times too strong (judging by Alaei et al., arXiv:2504.15764). Classical spins order too low, which partly hides that in the temperature.", "The remaining notes are on the crystal's structure and ground state.", "In our tests on oxides, the gap in r²SCAN with a U missed measured ones by 0.5 eV on average, and was about as often too wide as too narrow.", "With spin–orbit coupling a gap in r²SCAN+U is usually too narrow, so it needn't be nearer the real one than the gap without.", "r²SCAN+U can choose the wrong magnetic order, or give one to a crystal that really has none."], "caution": "Some of these results are doubtful; see the notes after them.", "values": {"neel_temperature_K": null}, "structure": {"cell": {"a": 5.738, "c": 7.124}, "sites": [["Ba", "1a", 0, 0, 0], ["Ba", "2d", "1/3", "2/3", 0.3127], ["Cr", "2d", "1/3", "2/3", 0.8488], ["Pu", "1b", 0, 0, 0.5], ["O", "3e", 0.5, 0, 0], ["O", "6i", 0.1698, 0.8302, 0.6708]], "relaxed_in": "r²SCAN+U (U = 1 eV on Cr and 1 eV on Pu)", "starting_structure": "a calculated one from the Alexandria database"}, "ground_state": {"method": "r²SCAN+U", "program": "dft", "energy_above_hull_meV_per_atom": 62, "magnetic_order": "antiferromagnetic"}, "notes_on_the_results": {"notes": ["Because of the f moments of Pu, none of the figures below is given as a value.", "In this calculation it is an insulator, with a gap of 0.45 eV. That is judged on a k-mesh, between whose points so narrow a gap may close. Its spins are Cr 2.75 and Pu 2.35 μB, with what they induce around them. Spin–orbit coupling is left out, and the functional describes the f moments of Pu badly, so what follows may be far from the truth.", "The chief couplings in meV, each with the first atom's number of such neighbours and how their spins lie: Cr–Cr −28.0 (3 at 3.95 Å, opposed); Cr–Pu +3.4 (3 at 4.14 Å, parallel), −0.6 (3 at 8.09 Å, opposed).", "All of one atom's couplings add up to: Cr +95.8, Pu +27.4 meV. In such a sum each counts as positive where it favours this order. The model fades them out between 7 and 14 Å, and each sum is of the faded ones, though the chief couplings are given whole. In the model, parallel spins lie 59 meV per spin above this order, with the structure held.", "In the model this order is stable against every small turn, so no spiral, canting or other order lies lower.", "In a classical Monte Carlo (UppASD) it orders at 180 K, against 337 K in mean field. The Curie–Weiss temperature is −198 K for these classical spins.", "Magnons, by UppASD's linear spin-wave theory without anisotropy: their band is 70 meV wide, and long waves travel at 13 km/s in the fastest direction and 8.7 in the slowest.", "With the same couplings, quantum spins that all had one S would have mean-field and Curie–Weiss temperatures (S + 1)/S times as large as these classical ones. But the model's moments differ in size, and if the real spins do too, no such factor holds.", "The remaining notes are on the crystal's structure and ground state.", "The ground state's moments on plutonium are the spins alone, without the orbital moments that spin–orbit coupling brings. The real moments on plutonium, and their order, may be quite different, or they may vanish."]}, "run_times": {"this_property": ["r²SCAN single point (30 atoms, 50 k-points, spin-polarised, light settings): 40 s on 16 vCPUs (Intel Xeon).", "r²SCAN single point with exchange couplings (30 atoms, 72 k-points, spin-polarised): 15 min on 16 vCPUs (Intel Xeon).", "UppASD, classical Heisenberg Monte Carlo temperature scan with the model's ground state and spin waves (6 spins and 510 couplings per cell, supercells of some thousands of spins): 21 s on 16 vCPUs (Intel Xeon).", "Together these used 4.3 vCPU-hours."]}}